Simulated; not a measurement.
{"formula": "LaIrSi", "space_group": "P4/nmm", "property": "band gap", "method": {"name": "HSE06, without phonons or spin–orbit coupling, but for the values that name the coupling", "program": "dft", "known_error": "In our tests on nine compounds of Pd, Pt or Ir without moments, none an oxide, fluoride or chloride, HSE06 missed the measured gap by 0.3 eV on average, either way."}, "notes": ["In our tests on eight semiconductors of Ru or Ir, HSE06's gaps were 0.3 eV wider than measured on average, and r²SCAN's were the nearer in six.", "HSE06's band edges were sought on its k-mesh, at points where the ground state's bands lie at or near their edges, and where its own levels pointed to a narrower gap. So a place that symmetry doesn't fix is usually taken from those bands, and is only rough.", "The change that spin–orbit coupling makes to the gap is from HSE06 made self-consistent with it.", "Coordinates of k are in the reciprocal axes of the conventional cell."], "caution": "The crystal's structure or ground state is in some doubt; see the notes after the results.", "structure": {"origin_choice": 2, "cell": {"a": 4.091, "c": 7.919}, "sites": [["La", "2c", 0.25, 0.25, 0.3108], ["Ir", "2a", 0.75, 0.25, 0], ["Si", "2c", 0.25, 0.25, 0.8335]], "relaxed_in": "r²SCAN", "starting_structure": "a calculated one from the Alexandria database"}, "values": {"band_gap_eV": 0.45, "gap_type": "indirect", "valence_top_at": "near k = (0.25, 0, 0.5)", "conduction_bottom_at": "near k = (0.28, 0.28, 0)", "least_direct_gap_eV": 0.65, "least_direct_gap_at": "near k = (0.26, 0.26, 0)", "band_gap_with_spin_orbit_eV": 0.5, "least_direct_gap_with_spin_orbit_eV": 0.65}, "measured": ["Measured on LaIrSi (LaIrSi (ZrOS) type, P213): band gap 0 eV (a metal, no gap)."], "ground_state": {"method": "r²SCAN", "program": "dft", "energy_above_hull_meV_per_atom": 81, "band_gap_eV": 0.17, "band_gap_with_spin_orbit_eV": 0.21, "magnetic_order": "none"}, "notes_on_the_results": {"notes": ["The coupling changes the ground state's gap by at most a third, and on average narrows its direct gaps by under a third of the least one, so the bands are taken not to be inverted by it.", "The remaining notes are on the crystal's structure and ground state.", "The crystal lies 81 meV per atom above another structure of this formula, a measured one (COD 2107015) in space group P2_13."]}, "run_times": {"this_property": ["HSE06 single point with band energies, 3 runs (6 atoms, 128 k-points): from 12 s (bands at 11 k-points) to 17 s (bands at 7 k-points) on 16 vCPUs, summing to 44 s.", "HSE06+SOC single point with band energies, 3 runs (6 atoms, 128 k-points): from 65 s (bands at 4 k-points) to 96 s (bands at 7 k-points) on 16 vCPUs, summing to 3.8 min.", "Together these used 72 vCPU-minutes."]}}